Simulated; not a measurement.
{"formula": "Rb2SeF6", "space_group": "P-3m1", "property": "relaxed structure and formation energy", "method": {"name": "r²SCAN", "program": "dft", "known_error": "On oxides and halides in our tests, it missed measured formation enthalpies by 0.07 eV per atom and volumes by 1% on average. Its competing phases and elements may have used any of our builds. Put on one zero, their energies agreed within 0.13 meV per atom in nine of ten, but about one magnetic run in fifty ended in another state."}, "notes": ["A learned potential took the relaxation's first steps, and DFT finished it. No distortion of lower symmetry was looked for, except any that an order of spins or orbitals brings, so the crystal may be unstable against one.", "The hull is built from a list of measured and predicted phases of these elements, in the same method. Most of those were relaxed by a learned potential and then loosely by DFT, which in a few left the potential's cell as it was.", "The formation energy is relative to bcc Rb, trigonal Se and F₂ molecules.", "The gap of a halide in r²SCAN is typically 25 to 35% too narrow, by our tests."], "structure": {"cell": {"a": 5.983, "c": 4.801}, "sites": [["Rb", "2d", "1/3", "2/3", 0.2931], ["Se", "1a", 0, 0, 0], ["F", "6i", 0.1573, 0.8427, 0.7773]], "relaxed_in": "r²SCAN", "before_relaxation": {"source": "a calculated one, made by putting other elements into a structure from the Materials Project or the Crystallography Open Database and relaxing it with the learned potential PET-OMat", "space_group": "P-3m1", "cell": {"a": 6.124, "c": 4.939}, "sites": [["Rb", "2d", "1/3", "2/3", 0.2986], ["Se", "1a", 0, 0, 0], ["F", "6i", 0.1552, 0.8448, 0.7805]]}}, "values": {"formation_energy_eV_per_atom": -2.393, "energy_above_hull_meV_per_atom": 0, "cohesive_energy_eV_per_atom": 3.43, "band_gap_eV": 4.44, "gap_is_direct": false, "least_direct_gap_eV": 4.76, "density_g_per_cm3": 4.06, "volume_Å3_per_atom": 16.54, "magnetic_order": "none", "dimensions_of_bonding": 3, "is_polar": false, "nearest_neighbours_Å": {"Se–F": 1.95, "Rb–F": 2.96}, "neighbours": {"Rb": "12 F (3 at 2.96, 6 at 3.01 and 3 at 3.08 Å) [RbF₁₂ anticuboctahedron]", "Se": "6 F at 1.95 Å [SeF₆ octahedron]", "F": "1 Se at 1.95 Å and 4 Rb (1 at 2.96, 2 at 3.01 and 1 at 3.08 Å)"}, "shortest_distances_of_other_pairs_Å": {"Rb–Rb": 3.98}, "lowest_mixture_of_other_formulas": [{"formula": "RbSeF5", "space_group": "Pnma", "share_of_atoms": 0.778, "formation_energy_eV_per_atom": -2.253, "structure_is_by_analogy": true}, {"formula": "RbF", "space_group": "Fm-3m", "share_of_atoms": 0.222, "formation_energy_eV_per_atom": -2.87, "structure_is_from": "the Materials Project"}], "energy_above_that_mixture_meV_per_atom": -3}, "notes_on_the_results": {"notes": ["Another structure of this formula, one built by analogy with a form of Rb₂MnF₆, in space group P6_3mc, lies 2 meV per atom below the crystal, which counts as a tie, and its volume is about 4% larger.", "No moments survive from a start with parallel spins.", "The band gap is indirect, from H to a point near k = (0, 0, 0.22). The least direct gap lies at A. Here k is in the reciprocal axes of the conventional cell."]}, "run_times": {"relaxation_and_ground_state": ["The learned potential PET-MAD, first guess at the structure, which DFT may not use (9 atoms): 12 s on 4 vCPUs (Intel Xeon).", "r²SCAN single point, 2 runs (9 atoms): 8 s (80 k-points, spin-polarised) and 10 s (384 k-points) on 4 vCPUs (Intel Xeon).", "r²SCAN relaxation (9 atoms, 80 k-points, 6 steps): 14 s on 4 vCPUs (Intel Xeon).", "r²SCAN single point with band energies, 2 runs (9 atoms, 80 k-points): 7 s (bands at 29 k-points) and 9 s (bands at 70 k-points) on 4 vCPUs (Intel Xeon).", "Together these used 4.0 vCPU-minutes."]}}